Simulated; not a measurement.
{"material": "amorphous Hf₅₆Al₃₅Si₉ oxynitride with 30% N", "nominal_atomic_percent": {"Al": 13.53, "Hf": 21.65, "N": 18.4, "O": 42.94, "Si": 3.48}, "how_its_cells_were_made": "The learned potential PET-MAD-S 1.6 cooled 6 melts of about 100 atoms (starting temperature 4000 to 4400 K) at 88 to 260 K/ps, with its pressure corrected to DFT's, to 45% of their starting temperature, and then to 300 K in a few ps. VASP, in r²SCAN+rVV10 without spin, then relaxed each glass's atoms and volume at 0 K. Springs kept the hot anions from pairing. So fast a quench leaves more disorder than a real glass has, and the composition may really crystallise or unmix.", "cell": "Number 2 of 6. One cell's values scatter about the glass's.", "atoms_in_the_cell": {"Al": 13, "Hf": 22, "N": 19, "O": 43, "Si": 4}, "structure": {"method": "A learned potential's quench, last relaxed in r²SCAN+rVV10 by our DFT code.", "cubic_cell_side_angstrom": 10.622, "positions_angstrom": {"Al": [[3.51, 6.36, 10.11], [4.82, 10.1, 7.55], [6.1, 4.92, 8.67], [6.42, 1.33, 2.04], [5.06, 4.05, 6.42], [6.84, 9.4, 3.06], [3.07, 2.06, 5.84], [5.01, 9.64, 0.14], [4.88, 3.42, 3.87], [6.42, 6.14, 3.12], [2.55, 2.29, 3.22], [10.35, 2.36, 3.09], [8.66, 0.27, 4.51]], "Hf": [[3.82, 1.93, 8.79], [7.17, 8.88, 8.15], [8.78, 5.96, 8.21], [8.43, 10.35, 0.06], [0.22, 6.57, 0.05], [0.33, 9.56, 8.11], [1.07, 3.66, 8.91], [9.42, 7.54, 5.46], [3.93, 10.2, 3.34], [10.22, 9.25, 2.45], [1.81, 8.13, 4.76], [9.06, 3.46, 0.1], [10.18, 5.5, 3.06], [8.1, 4.29, 5.43], [5.08, 4.3, 1.0], [1.68, 6.76, 7.58], [2.9, 5.76, 2.98], [7.55, 7.31, 0.59], [6.05, 1.05, 5.4], [1.41, 0.92, 0.35], [0.62, 3.96, 5.71], [9.08, 1.41, 7.59]], "N": [[9.08, 10.19, 8.63], [10.24, 0.52, 3.69], [2.99, 7.94, 2.94], [5.35, 8.43, 7.29], [9.98, 4.88, 9.57], [10.57, 7.56, 3.71], [9.68, 3.57, 4.37], [6.22, 3.21, 5.25], [2.11, 10.11, 4.67], [5.5, 10.36, 1.82], [1.48, 2.16, 4.83], [4.1, 1.54, 4.07], [6.72, 9.08, 10.16], [0.49, 8.18, 6.45], [7.64, 1.57, 0.62], [9.68, 5.6, 6.23], [3.08, 7.12, 5.99], [2.66, 10.36, 1.51], [8.4, 9.11, 1.72]], "O": [[1.53, 4.85, 7.3], [7.51, 1.94, 8.67], [9.12, 7.49, 9.86], [0.85, 7.87, 9.07], [10.3, 2.97, 7.36], [5.12, 3.29, 8.01], [1.58, 0.1, 9.11], [3.5, 7.04, 8.47], [1.1, 5.63, 1.78], [5.26, 5.69, 7.04], [1.36, 5.21, 4.27], [4.2, 0.92, 6.72], [3.65, 3.72, 5.45], [6.5, 0.02, 7.17], [3.69, 8.22, 0.22], [9.22, 6.29, 1.45], [7.85, 5.8, 4.13], [2.36, 2.47, 7.51], [0.06, 0.34, 6.44], [8.3, 9.18, 4.52], [4.47, 10.6, 9.23], [3.7, 5.8, 1.17], [1.0, 8.26, 1.1], [5.13, 2.3, 10.44], [3.43, 3.69, 2.61], [1.21, 2.13, 2.1], [5.56, 9.82, 4.48], [6.98, 6.43, 9.22], [7.27, 0.78, 3.53], [2.44, 2.61, 10.11], [4.73, 5.1, 9.78], [5.9, 2.98, 2.38], [1.87, 5.6, 9.75], [10.4, 2.24, 9.93], [9.67, 3.57, 1.91], [4.95, 5.32, 3.61], [7.01, 3.91, 10.15], [6.43, 7.76, 2.58], [6.57, 5.58, 1.42], [7.53, 4.54, 7.5], [8.18, 1.33, 5.82], [10.33, 10.6, 0.81], [8.32, 7.68, 7.15]], "Si": [[2.58, 8.66, 1.42], [6.7, 2.29, 10.01], [0.84, 0.56, 4.96], [4.4, 7.1, 7.06]]}}, "density": {"method": "The volume that VASP's r²SCAN+rVV10 gave after the learned potential's quench.", "known_error": "It was 4% from the measured density (root mean square) in 45 oxide glasses and dense films.", "g_per_cm3": 7.4}, "thermal_conductivity": {"method": "Calculated by the harmonic theory of Allen and Feldman, in r²SCAN+rVV10 without spin, by our plane-wave PAW DFT code. That relaxed the cell's atoms again at its volume, to 0.003 eV/Å, and found its force constants by perturbation theory, at 500 eV and Γ. They were interpolated to 4×4×4 wavevectors, with the long-ranged forces of the Born charges. A mode's diffusivity sums its couplings to the others by the heat flux, and we gave that sum's delta function a Gaussian's standard deviation of 1.3 meV, which is four spacings of the lower half of the modes. The modes have Bose–Einstein statistics, and the structure is frozen at every temperature. Anharmonicity, the long free paths of sound waves, any electrons' heat and a film's interfaces are left out.", "known_error": "It usually reads low, and it failed its check on films. For about 55 bulk oxide glasses at room temperature, it gave a median 0.8 of the measured value, and 0.65 to 1.1 for eight in ten. About a quarter of those were measured as diffusivities, which we multiplied by our own heat capacities. For 19 oxide and nitride films the median was 0.8 too, but that range was 0.5 to 1.6, and it predicted the changes between one laboratory's films no better than assuming none. In–Zn and In–Ga–Zn oxides read 0.45 to 0.75, and no oxide of Hf or Zr could be checked. Other temperatures are nearly unchecked, and the cold values can be much lower still, as Si₃N₄'s was at 100 K.", "at_300_k_w_per_m_k": 0.836, "along_x_y_and_z_at_300_k_w_per_m_k": [0.773, 0.879, 0.856], "by_temperature_w_per_m_k": {"100 K": 0.371, "150 K": 0.533, "200 K": 0.663, "250 K": 0.763, "300 K": 0.836, "400 K": 0.932, "500 K": 0.987, "600 K": 1.02}}, "dielectric_response": {"method": "Perturbation theory in r²SCAN+rVV10 by our DFT code, on a shifted 2×2×2 mesh, with the ions' part from the harmonic modes at Γ. One soft mode can dominate that part in a cell.", "known_error": "These weren't themselves checked against measurements. In 356 oxide cells both constants were a median 2% above those of a method in VASP, whose static constant erred by about 25% against measured oxides. That one was 1.6 to 1.8 times too high for five of nine films with much La or Zr, and only 0.4 to 0.6 of the four highest measured constants, those of Nb₂O₅, SrTa₂O₆, LaLuO₃ and a bismuth borate.", "electronic_dielectric_constant": 4.51, "static_dielectric_constant": 16.4, "mean_born_charges_e": {"Al": 2.97, "Hf": 4.69, "N": -2.88, "O": -2.34, "Si": 3.32}}, "notes_on_the_results": {"remarks": ["1 of the 6 melts showed Bragg peaks at first, and ended amorphous only when cooled again, faster."]}, "run_times": ["r²SCAN+rVV10 relaxation, perturbation theory with a field and Allen–Feldman sums in our DFT code (101 atoms): 672 s on 16 vCPUs (AMD EPYC)."]}